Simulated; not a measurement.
{"formula": "YBi2Cu2O4S2", "space_group": "I4/mmm", "property": "relaxed structure and formation energy", "method": {"name": "r²SCAN+rVV10", "program": "dft", "known_error": "On layered crystals in our tests, it missed measured formation enthalpies by 0.08 eV per atom and volumes by 1.9% on average. Its competing phases and elements may have used any of our builds. Put on one zero, their energies agreed within 0.13 meV per atom in nine of ten, but about one magnetic run in fifty ended in another state."}, "notes": ["A learned potential took the relaxation's first steps, and DFT finished it. No distortion of lower symmetry was looked for, except any that an order of spins or orbitals brings, so the crystal may be unstable against one.", "The values with spin–orbit coupling rest on a further run, with no atom moved. All the others leave it out. In our tests on four compounds of Pb, formation energies lay 0.12 eV per atom below measured enthalpies on average without the coupling, and 0.03 below with it.", "The hull is built from a list of measured and predicted phases of these elements, in the same method. Most of those were relaxed by a learned potential and then loosely by DFT, which in a few left the potential's cell as it was.", "In our tests the cohesive energies of 22 transition metals missed by 0.4 eV per atom on average, and a compound carries its elements' errors in proportion.", "Without spin–orbit coupling, which lowers free atoms of Tl, Pb, Bi and Po, the cohesive energy is too high.", "The states at the Fermi level are averaged over about 0.1 eV.", "Our list of phases has no other structure of this formula, so none was compared.", "r²SCAN binds monovalent Cu in oxides too weakly against divalent Cu and the metal, by about 0.1 eV for each Cu atom in our test against measurement. So it makes Cu₂O unstable against CuO and Cu, though the real one is stable."], "structure": {"cell": {"a": 3.823, "c": 23.665}, "sites": [["Y", "2a", 0, 0, 0], ["Bi", "4e", 0, 0, 0.3942], ["Cu", "4d", 0, 0.5, 0.25], ["O", "8g", 0, 0.5, 0.0584], ["S", "4e", 0, 0, 0.1931]], "relaxed_in": "r²SCAN+rVV10", "before_relaxation": {"source": "a calculated one from the Open Quantum Materials Database", "space_group": "I4/mmm", "cell": {"a": 3.85, "c": 23.7}, "sites": [["Y", "2a", 0, 0, 0], ["Bi", "4e", 0, 0, 0.393], ["Cu", "4d", 0, 0.5, 0.25], ["O", "8g", 0, 0.5, 0.0587], ["S", "4e", 0, 0, 0.1932]]}}, "values": {"formation_energy_eV_per_atom": -1.599, "energy_above_hull_meV_per_atom": 0, "cohesive_energy_eV_per_atom": 4.8, "band_gap_eV": 0.0, "states_at_fermi_level_per_eV_per_atom": 0.25, "unenhanced_sommerfeld_coefficient_mJ_per_K2_per_mol_of_atoms": 0.6, "density_g_per_cm3": 7.32, "volume_Å3_per_atom": 15.72, "magnetic_order": "none", "formation_energy_with_spin_orbit_eV_per_atom": -1.523, "band_gap_with_spin_orbit_eV": 0.0, "states_at_fermi_level_with_spin_orbit_per_eV_per_atom": 0.26, "dimensions_of_bonding": 2, "is_polar": false, "nearest_neighbours_Å": {"Bi–O": 2.22, "Cu–S": 2.34, "Y–O": 2.36}, "neighbours": {"Y": "8 O at 2.36 Å [YO₈ cube]", "Bi": "4 O at 2.22 Å [BiO₄, all to one side, with angles of 75 and 119°]", "Cu": "4 S at 2.34 Å and 4 Cu at 2.70 Å [CuS₄ tetrahedron]", "O": "2 Bi at 2.22 Å and 2 Y at 2.36 Å", "S": "4 Cu at 2.34 Å"}, "shortest_distances_of_other_pairs_Å": {"Y–Bi": 3.69, "Y–Y": 3.82, "Bi–Bi": 3.82, "Bi–Cu": 3.91}, "lowest_mixture_of_other_formulas": [{"formula": "BiCuOS", "space_group": "P4/nmm", "share_of_atoms": 0.675, "formation_energy_eV_per_atom": -0.811, "structure_is_from": "OQMD"}, {"formula": "Y2O3", "space_group": "Ia-3", "share_of_atoms": 0.143, "formation_energy_eV_per_atom": -3.922, "structure_is_from": "the Materials Project"}, {"formula": "Y2O2(SO4)", "space_group": "C2/c", "share_of_atoms": 0.117, "formation_energy_eV_per_atom": -3.021, "structure_is_by_analogy": true}, {"formula": "Y3Bi5O12", "space_group": "I-43m", "share_of_atoms": 0.052, "formation_energy_eV_per_atom": -2.334, "structure_is_by_analogy": true}, {"formula": "Cu", "share_of_atoms": 0.013}], "energy_above_that_mixture_meV_per_atom": -17}, "notes_on_the_results": {"notes": ["Through its 8 O, Y shares edges with 4 Y and 8 Bi. Through its 4 O, Bi shares edges with 4 Y, and corners with 4 Bi (Bi–O–Bi 119°). Through its 4 S, Cu shares edges with 4 Cu, and corners with 4 Cu (Cu–S–Cu 110°).", "The strongest bonds, judged by their lengths, form layers, and the shortest contact between those is Bi–S at 3.40 Å. The longer bonds between the layers would make it count as three-dimensional if all were about 0.1 Å shorter, so calling it layered says little about how firmly the layers hold.", "The formation energy is relative to hcp Y (ferromagnetic in r²SCAN+rVV10, unlike the real metal; the moments lower that metal by about 40 meV per Y atom), rhombohedral Bi, fcc Cu, O₂ molecules and orthorhombic S₈.", "No lower state came from starting with parallel or opposed spins. The first, coarse run had moments, which died in the relaxation.", "Its Fermi level lies about 0.3 eV below a gap of about 0.9 eV, with 1 hole between them for every 11 atoms."]}, "run_times": {"relaxation_and_ground_state": ["The learned potential PET-MAD, first guess at the structure, which DFT may not use (11 atoms): 10 s on 4 vCPUs (AMD EPYC).", "r²SCAN+rVV10 single point, 7 runs (11 atoms): from 7 s (200 k-points, light settings) to 29 s (243 k-points, spin-polarised, light settings) on 4 vCPUs (AMD EPYC), summing to 97 s.", "r²SCAN+rVV10 single point, 3 runs (22 atoms, 100 k-points, spin-polarised, light settings): 10 to 13 s each on 16 vCPUs (AMD EPYC), summing to 33 s.", "r²SCAN+rVV10 relaxation, 3 runs (11 atoms): from 9 s (675 k-points, 2 steps) to 13 s (200 k-points, spin-polarised, 7 steps) on 16 vCPUs (AMD EPYC), summing to 35 s.", "r²SCAN+rVV10 single point with band energies (11 atoms, 256 k-points, bands at 119 k-points): 8 s on 16 vCPUs (Intel Xeon).", "r²SCAN+rVV10 single point with density of states (11 atoms, 144 k-points, 1,152-point k-mesh for the density of states): 9 s on 16 vCPUs (AMD EPYC).", "r²SCAN+rVV10+SOC single point with density of states (11 atoms, 144 k-points, 1,152-point k-mesh for the density of states): 14 s on 16 vCPUs (AMD EPYC).", "Together these used 34 vCPU-minutes."]}}